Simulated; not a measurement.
{"formula": "Sr2AuSi", "space_group": "Amm2", "property": "optical response and colour of a metal", "method": {"name": "r²SCAN", "program": "dft", "known_error": "In our tests on 21 metals, its reflectance near 633 nm missed the measured one by 4 percentage points in the median, but by 19 to 28 in copper, TiN and AuAl₂, and in an earlier test by 38 in VN."}, "notes": ["The spectrum is that of independent particles, without local fields or spin–orbit coupling. The free electrons' damping isn't calculated, but taken as 0.1 eV. The transitions between bands are smeared by 0.1 eV, and their lifetimes, which would smooth peaks and dips, are left out.", "A reflectance is a flat surface's at normal incidence, and the colour is that of its mirror reflection in daylight. They and ε are means over polarisations. The film is free-standing and has that mean ε, and the sunlight is AM1.5G. The sphere is far smaller than the wavelength, and a value for a range is a mean over photon energy. The dip is the lowest clear local minimum from 390 to 750 nm, and its place is only rough.", "r²SCAN puts the filled d bands of Au too high, so any transitions from them begin too low, in a true metal by some tenths of an eV.", "The lowest plasmon is taken as the first energy at which ε₁ rises through zero with an ε₂ under 2, or under 5 if that zero is sharp. The strongest peak of energy loss can lie far higher. Over 8 eV ε₁ often grazes zero, so the plasmon can be many eV wide, and another zero could have counted. Its energy hasn't been tested against measurement."], "structure": {"cell": {"a": 4.539, "b": 4.819, "c": 10.696}, "sites": [["Sr", "2a", 0, 0, 0], ["Sr", "2b", 0.5, 0, 0.2893], ["Au", "2a", 0, 0, 0.6961], ["Si", "2b", 0.5, 0, 0.595]], "relaxed_in": "r²SCAN", "starting_structure": "a calculated one from the Alexandria database"}, "values": {"unscreened_plasma_energy_of_free_electrons_eV": 2.82, "least_unscreened_plasma_energy_over_polarisations_eV": 1.73, "polarisation_of_plasmon_and_onset": "along a", "lowest_plasmon_eV": 10.71, "interband_onset_eV": null, "reflectance_percent": {"450 nm": 30, "550 nm": 46, "633 nm": 43, "650 nm": 43}, "permittivity_at_633_nm": {"ε1": 3.2, "ε2": 12}, "dip_in_reflectance": {"wavelength_nm": 470, "reflectance_percent": 28}, "interband_ε2": {"0.5 eV": 21, "0.75 eV": 13, "1 eV": 11, "1.25 eV": 18, "1.5 eV": 16, "2 eV": 13, "3 eV": 8.7, "5 eV": 4.7}, "colour_CIELAB": {"L*": 72, "a*": -3, "b*": 16, "C*": 16}, "sunlight_absorbed_by_an_opaque_piece_percent": 56, "daylight_through_a_10_nm_film_percent": 40, "width_of_hyperbolic_range_eV": 0.0, "absorption_of_a_small_sphere_in_water_um2_per_um3": {"400 to 700 nm": 20, "700 to 1350 nm": 7.0}, "mean_interband_ε2_from_800_to_2500_nm": 15}, "ground_state": {"method": "r²SCAN", "program": "dft", "energy_above_hull_meV_per_atom": 73, "magnetic_order": "none"}, "notes_on_the_results": {"notes": ["The free electrons' plasma energy is 2.82 eV (3.6 along a, 2.8 along b and 1.7 along c). The plasmon is given for light polarised along a, where the crystal conducts best. That polarisation's ε₁ first rises through zero at 0.93 eV, but with an ε₂ of 19 that is too damped to count as a plasmon. The lowest zero that is sharp, or has little loss, is the plasmon at 10.71 eV. By axis, the lowest plasmons are: none under 8 eV (a zero at 0.93 eV is too damped) along a, 2.43 eV (a zero at 0.80 eV is too damped) along b and none under 8 eV (a zero at 0.28 eV is too damped) along c.", "Up to 8 eV, the mean ε₂ of the transitions between bands has local peaks of 18 at 1.3 eV and 10 at 3.2 eV. For light polarised along a, the ε₂ of the transitions between bands is already over 1 at 0.3 eV, the lowest energy that is looked at, so no onset is given. A clear window, in which it stays under 1 just above the plasmon, is looked for only where the plasmon lies under 5 eV.", "At 633 nm, by axis, ε is −2.5 + 11i along a, 5.3 + 12i along b and 6.9 + 13i along c. Depending on the polarisation, it reflects 49% along a, 40% along b and 41% along c, a contrast of 9 points.", "Between 0.5 and 5 eV, a small sphere of it in water absorbs with its most prominent peak at 4.48 eV, where its cross-section for each volume is 81 μm² per μm³ and ε is −2.3 + 3.3i for the polarisation that absorbs most. The sphere's plasmon needs ε₁ near −3.5 and a small ε₂.", "From 3.09 eV to 5.99 eV, ε₁ is negative for one polarisation and positive for another, and that is the widest of several such stretches. But to count as hyperbolic it has to be larger in size than ε₂ in both, and no such range is 0.05 eV wide. Within that stretch it comes nearest at 3.52 eV, where ε is −3.4 + 6.9i along a, 3.7 + 6.4i along b and −0.44 + 8.0i along c."]}, "run_times": {"this_property": ["r²SCAN single point with independent-particle optics (4 atoms, 504 k-points, 252-point k-mesh for the optics, 65 bands, k·p interpolation between the k-points): 47 s on 4 vCPUs (Intel Xeon)."]}}